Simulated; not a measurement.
{"formula": "C12H10N2S2", "space_group": "P2_1", "property": "effective masses", "method": {"name": "r²SCAN+rVV10 without spin–orbit coupling or phonons, as the bare bands' conductivity masses, averaged over each edge's carriers at 300 K", "program": "The DFT code and BoltzTraP2 26.3.1"}, "notes": ["A carrier's mass is the harmonic mean over directions.", "The distance to the next band is the least at one k-point, among the states within 0.1 eV of the edge.", "A density-of-states mass gives the effective density of states at 300 K, and can lie under the conductivity mass where a band isn't parabolic.", "Coordinates of k are in the reciprocal axes of the conventional cell.", "The remaining notes are on the crystal's structure and ground state.", "In a crystal of molecules, the gap in r²SCAN+rVV10 was typically 35 to 45% narrower than by G₀W₀ in our tests."], "caution": "Some of these results are doubtful; see the notes after them.", "structure": {"cell": {"a": 5.431, "b": 7.451, "c": 13.935, "beta": 97.55}, "sites": [["C", "2a", 0.0211, 0, 0.2273], ["C", "2a", 0.0527, 0.8991, 0.0452], ["C", "2a", 0.0927, 0.9795, 0.3311], ["C", "2a", 0.1242, 0.8527, 0.4964], ["C", "2a", 0.1741, 0.1082, 0.1662], ["C", "2a", 0.1984, 0.4056, 0.9184], ["C", "2a", 0.2095, 0.3973, 0.2656], ["C", "2a", 0.2876, 0.2761, 0.2011], ["C", "2a", 0.3069, 0.0302, 0.3893], ["C", "2a", 0.3247, 0.9579, 0.4837], ["C", "2a", 0.3561, 0.5542, 0.2754], ["C", "2a", 0.4545, 0.0504, 0.7807], ["H", "2a", 0.0322, 0.899, 0.9662], ["H", "2a", 0.0491, 0.375, 0.3026], ["H", "2a", 0.0887, 0.7807, 0.5605], ["H", "2a", 0.1517, 0.775, 0.0699], ["H", "2a", 0.3015, 0.5259, 0.9461], ["H", "2a", 0.3115, 0.2896, 0.9438], ["H", "2a", 0.3251, 0.6661, 0.3219], ["H", "2a", 0.3163, 0.1536, 0.786], ["H", "2a", 0.4491, 0.1125, 0.3641], ["H", "2a", 0.4789, 0.9816, 0.5397], ["N", "2a", 0.1624, 0.4066, 0.8134], ["N", "2a", 0.1993, 0.0546, 0.0803], ["S", "2a", 0.0861, 0.3403, 0.6059], ["S", "2a", 0.4586, 0.8583, 0.8474]], "relaxed_in": "r²SCAN+rVV10", "starting_structure": "a measured one from the Crystallography Open Database"}, "values": {"electron_mass_mₑ": 12, "electron_masses_by_direction_mₑ": {"along b": 5.8, "at 10° from a": 22, "at 10° from the normal to the ab plane": 41}, "electron_density_of_states_mass_mₑ": 15, "effective_density_of_conduction_states_at_300_K_per_cm3": 1.5e+21, "conduction_bottom_at": "zone-boundary point k = (0, 0.5, 0)", "distance_to_the_next_conduction_band_eV": 0.0, "hole_mass_mₑ": 6.8, "hole_masses_by_direction_mₑ": {"along b": 3.2, "along a": 11, "normal to the ab plane": 28}, "hole_density_of_states_mass_mₑ": 5.2, "effective_density_of_valence_states_at_300_K_per_cm3": 2.9e+20, "valence_top_at": "zone-boundary point k = (0.5, 0, −0.5)", "distance_to_the_next_valence_band_eV": 0.08}, "ground_state": {"method": "r²SCAN+rVV10", "program": "dft", "energy_above_hull_meV_per_atom": 268, "magnetic_order": "none"}, "notes_on_the_results": {"notes": ["Two bands meet at the conduction bottom, to within 5 meV.", "HSE06 puts the conduction bottom at zone-boundary point k = (0, 0.5, 0.5), so the electrons' masses may differ from these.", "HSE06 puts the valence top at zone-boundary point k = (0, 0.5, 0.5), so the holes' masses may differ from these."], "on_the_method": {"known_error": "We have no test on crystals of molecules or on bands as narrow as its electrons' and holes', whose masses depend strongly on the functional, and whose real carriers often hop as small polarons."}}, "run_times": {"this_property": ["r²SCAN+rVV10 single point with band energies, 6 runs (52 atoms, 24 k-points): from 10 s (bands at 1 k-point) to 71 s (bands at 320 k-points) on 16 vCPUs, summing to 3.8 min.", "BoltzTraP2, band interpolation and Boltzmann transport (52 atoms, 8 bands, 262 irreducible k-points): 5 s on 4 vCPUs (AMD EPYC).", "Together these used 61 vCPU-minutes."]}}